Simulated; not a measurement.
{"formula": "ZrSe2Br2", "space_group": "C2/m", "property": "one free layer's structure and bands, and the energy to peel it off the crystal", "method": {"name": "r²SCAN+rVV10, with HSE06 for the gap that is marked so", "program": "dft", "known_error": "In our tests its exfoliation energies lay within the wide scatter of measurements for three crystals and 35% under the one measurement for a fourth, the gaps of 11 monolayers were on average a fifth narrower than tunnelling spectra give on a substrate (which itself narrows them), and the ionisation energies of three dichalcogenides were within 0.15 eV of the usual values on a substrate, so that with the narrow gaps their affinities came out 0.4 to 0.6 eV too large, while wide-gap BN's ionisation energy was 1.5 eV too small. Those tests were all without HSE06."}, "notes": ["Here k is in the reciprocal vectors of the layer's cell.", "The layer's values leave out spin–orbit coupling.", "The shortest contact between the crystal's layers is Se–Se.", "The layer was relaxed with about 14 Å of vacuum between its images, keeping its symmetry, and wasn't tested for distortions or unstable vibrations. Its cell is converged to about 0.3% by its stress, with any steps made between relaxations in fixed cells.", "The space group and the ground state are the bulk crystal's, as are the sizes of the errors in the later notes, though their warnings about the method hold for the layer too.", "The remaining notes are on the crystal's structure and ground state.", "The gap in r²SCAN+rVV10 is typically 20 to 30% too narrow, by our tests."], "caution": "Some of these results are doubtful; see the notes after them.", "structure": {"free_layer": {"layer_group_in_its_standard_setting": "c2/m11", "cell": {"a": 6.793, "b": 7.087, "gamma": 118.64}, "columns": ["element", "x", "y", "height_Å"], "atoms": [["Zr", 0.1414, 0.2828, 0.0], ["Zr", 0.8586, 0.7172, 0.0], ["Se", 0.989, 0.0, -2.137], ["Se", 0.7129, 0.0, -0.765], ["Se", 0.2871, 0.0, 0.765], ["Se", 0.011, 0.0, 2.137], ["Br", 0.1077, 0.5771, -1.597], ["Br", 0.5306, 0.4229, -1.597], ["Br", 0.4694, 0.5771, 1.597], ["Br", 0.8923, 0.4229, 1.597]], "relaxed_in": "r²SCAN+rVV10"}, "bulk_crystal": {"cell": {"a": 6.765, "b": 12.475, "c": 7.015, "beta": 111.69}, "sites": [["Zr", "4g", 0, 0.1412, 0], ["Se", "4i", 0.1367, 0, 0.329], ["Se", "4i", 0.3339, 0, 0.1184], ["Br", "8j", 0.2279, 0.2114, 0.7569]], "relaxed_in": "r²SCAN+rVV10", "starting_structure": "a calculated one, made by putting other elements into a structure from the Materials Project or the Crystallography Open Database and relaxing it with the learned potential PET-OMat"}}, "values": {"exfoliation_energy_meV_per_Å2": 14.7, "exfoliation_energy_meV_per_atom": 62, "layer_band_gap_eV": 1.75, "layer_gap_is_direct": null, "layer_least_direct_gap_eV": 1.78, "layer_least_direct_gap_at": "a point near k = (0.33, −0.17)", "layer_band_gap_hse06_eV": 2.32, "layer_ionisation_energy_eV": 6.14, "layer_electron_affinity_eV": 4.39, "layer_magnetic_order": "none", "layer_thickness_between_outermost_nuclei_Å": 4.27, "layer_strain_when_freed_percent": {"least": -0.3, "greatest": 0.4}, "layer_spacing_in_the_crystal_Å": 6.52, "shortest_contact_between_layers_Å": 3.53}, "ground_state": {"method": "r²SCAN+rVV10", "program": "dft", "energy_above_hull_meV_per_atom": 0, "magnetic_order": "none"}, "notes_on_the_results": {"notes": ["The layer's gap comes out indirect, with its valence top at k = (0.5, 0) and its conduction bottom at Γ, but by under 0.1 eV, too little for the method to settle.", "In HSE06, by the DFT code, at the same positions and without spin–orbit coupling, the layer's gap is 2.32 eV, direct or nearly so. The crystal's gap in HSE06 is 1.92 eV."]}, "run_times": {"this_property": ["r²SCAN+rVV10 single point, 7 runs (10 atoms): from 8 s to 22 s (both of those: 80 k-points) on 4 vCPUs, summing to 79 s.", "r²SCAN+rVV10 single point, 3 runs (10 atoms, 80 k-points): 5 to 24 s each on 16 vCPUs, summing to 42 s.", "r²SCAN+rVV10 relaxation in a fixed cell, 4 runs (10 atoms, 16 k-points, cell with vacuum): from 6 s (5 steps) to 11 s (4 steps) on 16 vCPUs, summing to 33 s.", "r²SCAN+rVV10 single point with band energies, 2 runs (10 atoms, 16 k-points, cell with vacuum): 10 s (bands at 33 k-points) and 18 s (bands at 62 k-points) on 16 vCPUs (AMD EPYC).", "HSE06 single point with band energies (10 atoms, 12 k-points, bands at 3 k-points, cell with vacuum): 23 s on 32 vCPUs (Intel Xeon).", "HSE06 single point with band energies (10 atoms, 4×4×4 k-mesh, bands at 3 k-points): 38 s on 16 vCPUs (Intel Xeon).", "Together these used 55 vCPU-minutes."]}}